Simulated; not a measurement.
{"formula": "Sc3Rh2Al", "space_group": "P4/mmm", "property": "orbital make-up of the electronic states", "method": {"name": "r²SCAN, with Löwdin's projections of the states", "program": "our DFT code", "known_error": "In our tests on 61 crystals, our DFT code and VASP agreed within 0.05 eV on a centre and 1 point on a share nine times in ten, but another choice of orbitals often changes a share by 10 to 60% of itself, and typically moves a centre by 0.1 eV, or by 0.3 for an early metal's d and 0.7 for a metal's p."}, "notes": ["Our DFT code projects the states on free atoms' orbitals, made orthogonal by Löwdin's method, and our own script averages over energy, so counts and shares are approximate.", "A shell's centre is the mean energy of the middle 80% of its filled states, over all its element's atoms, and its marks are the means around their 10% and 90% points. Its count includes its share of the bonds, so a formally empty shell has one too.", "Energies are from the Fermi level, and states are counted down to −12 eV, or −17 for Sc 3d and Al 3p. A shell may have gaps between its marks, so its centre is a mean and needn't be a level. Weight in a distant band can pull a mark far out, and the centre too.", "Densities of states are of both spins, and are converged to about 5%, except beside narrow peaks and in dips. Those at the Fermi level are averaged over about 0.1 eV, so beside a steep edge they take in its tail.", "The rest of the states lies in shells that aren't named, such as most elements' outer s, or in no orbital, as between the atoms. Most metals' empty p shells aren't projected on, so their neighbours' counts and shares take in part of that weight.", "The d shell of Sc is wide enough to take in part of the neighbours' states, so its weight in the filled states and at the Fermi level can be too high."], "values": {"filled_shells": {"Sc 3d": {"electrons_per_atom": 1.8, "centre_eV": -2.42, "lower_mark_eV": -4.3, "upper_mark_eV": -0.5}, "Rh 4d": {"electrons_per_atom": 8.4, "centre_eV": -2.94, "lower_mark_eV": -4.0, "upper_mark_eV": -1.8}, "Al 3p": {"electrons_per_atom": 2.5, "centre_eV": -2.55, "lower_mark_eV": -5.5, "upper_mark_eV": -0.7}}, "states_at_the_fermi_level_per_eV_per_atom": 0.44, "mean_states_per_eV_per_atom_in_ranges_from_the_fermi_level": {"−1.5 to 0 eV": 0.45, "−0.3 to 0 eV": 0.39, "0 to 0.3 eV": 0.5, "0 to 1.5 eV": 0.88}, "shares_at_the_fermi_level_percent": {"Sc 3d": 45, "Rh 4d": 31, "Al 3p": 9, "the rest": 15}, "states_at_the_fermi_level_per_eV_per_atom_of_its_element": {"Sc 3d": 0.39, "Rh 4d": 0.41, "Al 3p": 0.24}}, "structure": {"cell": {"a": 3.261, "c": 9.862}, "sites": [["Sc", "1a", 0, 0, 0], ["Sc", "2g", 0, 0, 0.3188], ["Rh", "2h", 0.5, 0.5, 0.1637], ["Al", "1d", 0.5, 0.5, 0.5]], "relaxed_in": "r²SCAN", "starting_structure": "a calculated one from the Alexandria database"}, "ground_state": {"method": "r²SCAN", "program": "our DFT code", "energy_above_hull_meV_per_atom": 20, "magnetic_order": "none"}, "notes_on_the_results": {"notes": ["Within 1.5 eV of the Fermi level the density of states, per eV and atom and averaged over about 0.1 eV, is highest (1.52) at the upper end of that range. Within 1.5 eV of the Fermi level it is lowest (0.32) at −0.35 eV."]}, "run_times": {"this_property": ["Our DFT code, r²SCAN single point with density of states (6 atoms, 484 k-points, 2,800-point k-mesh for the density of states): 29 s on 4 vCPUs (AMD EPYC)."]}}